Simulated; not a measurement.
{"formula": "LiCaAlN2", "space_group": "P2_1/c", "property": "Seebeck coefficient against doping and temperature", "of": {"carriers": "electrons"}, "method": {"name": "Boltzmann equation at a constant relaxation time, on r²SCAN's bands with spin–orbit coupling", "program": "The DFT code and BoltzTraP2 26.3.1", "known_error": "In our only tests with gaps over 1 eV in r²SCAN, on three oxides and TiCoSb, whose gaps reach 2.2 eV, it fell short of all 14 measured coefficients, typically by a third."}, "notes": ["BoltzTraP2 interpolated the bands from 542 k-points that symmetry leaves distinct, and misses further points near the edges by about 1 meV.", "Each mass is that of one parabolic band with as many electrons and the same conductivity or Seebeck coefficient.", "The values without an axis are for grains of all orientations side by side. In so low a symmetry the axes are the conductivity's principal ones, which are found anew at each doping and temperature.", "While one sign of carrier conducts, the coefficient depends on how the relaxation time changes with energy, and not on its length. The second set of values has scattering in proportion to the density of states, which in doped crystals missed measurements by more, nearly always falling short, and sometimes had the wrong sign.", "The highest power factor is sought among the dopings of 10¹⁷ to 10²¹ per cm³ that give the coefficient the carriers' own sign, and leave the Fermi level within 0.5 eV of the gap.", "Doping only moves the Fermi level in the static crystal's bands, which is crude at 10²¹ per cm³. Phonon drag and polarons are left out, and whether the crystal can be so doped or so heated isn't calculated.", "The remaining notes are on the crystal's structure and ground state.", "The gap in r²SCAN is typically 20 to 30% too narrow, by our tests."], "values": {"net_doping_per_cm3": [1e+18, 1e+19, 1e+20, 1e+21], "seebeck_coefficient_microvolt_per_K": {"300 K": [-579, -381, -193, -58], "600 K": [-668, -470, -275, -103], "900 K": [-716, -518, -321, -137]}, "seebeck_coefficient_with_scattering_by_density_of_states_microvolt_per_K": {"300 K": [-521, -325, -149, -36], "600 K": [-617, -420, -228, -69], "900 K": [-668, -470, -275, -99]}, "seebeck_coefficient_by_axis_microvolt_per_K": {"best conducting": {"300 K": [-570, -373, -186, -56], "600 K": [-661, -463, -268, -98], "900 K": [-708, -510, -313, -128]}, "second": {"300 K": [-590, -393, -202, -60], "600 K": [-677, -479, -284, -111], "900 K": [-728, -530, -333, -149]}, "third": {"300 K": [-580, -383, -196, -56], "600 K": [-668, -469, -274, -96], "900 K": [-708, -510, -312, -120]}}, "conductivity_over_relaxation_time_1e18_per_ohm_m_s": {"300 K": [0.038, 0.38, 3.9, 38], "600 K": [0.038, 0.38, 3.8, 36], "900 K": [0.037, 0.37, 3.6, 35]}, "conductivity_over_relaxation_time_by_axis_1e18_per_ohm_m_s": {"best conducting": {"300 K": [0.062, 0.62, 6.0, 54], "600 K": [0.058, 0.57, 5.7, 52], "900 K": [0.053, 0.53, 5.3, 48]}, "second": {"300 K": [0.042, 0.42, 4.4, 47], "600 K": [0.045, 0.45, 4.6, 47], "900 K": [0.046, 0.46, 4.6, 46]}, "third": {"300 K": [0.011, 0.11, 1.2, 12], "600 K": [0.011, 0.11, 1.1, 11], "900 K": [0.011, 0.11, 1.1, 9.8]}}, "fermi_level_above_the_conduction_band_bottom_eV": {"300 K": [-0.1, -0.04, 0.03, 0.19], "600 K": [-0.27, -0.15, -0.02, 0.17], "900 K": [-0.45, -0.27, -0.09, 0.15]}, "conductivity_mass_in_electron_masses": {"300 K": [0.73, 0.73, 0.73, 0.75], "600 K": [0.74, 0.74, 0.74, 0.77], "900 K": [0.77, 0.77, 0.77, 0.82]}, "seebeck_mass_in_electron_masses": {"300 K": [1.9, 1.9, 2.0, 1.9], "600 K": [1.9, 1.9, 1.9, 1.9], "900 K": [1.9, 1.9, 1.9, 1.8]}, "highest_power_factor_over_relaxation_time_1e10_W_per_m_K2_s": {"300 K": 16, "600 K": 42, "900 K": 66}, "doping_at_that_power_factor_per_cm3": {"300 K": 2e+20, "600 K": 5e+20, "900 K": 7e+20}, "seebeck_coefficient_at_that_power_factor_microvolt_per_K": {"300 K": -133, "600 K": -144, "900 K": -159}, "gap_of_these_bands_eV": 3.27}, "structure": {"cell": {"a": 5.751, "b": 6.845, "c": 5.783, "beta": 90.19}, "sites": [["Li", "4e", 0.132, 0.099, 0.0913], ["Ca", "4e", 0.4723, 0.1284, 0.759], ["Al", "4e", 0.1205, 0.6397, 0.0736], ["N", "4e", 0.2116, 0.1067, 0.4344], ["N", "4e", 0.2314, 0.647, 0.3928]], "relaxed_in": "r²SCAN", "starting_structure": "a calculated one from the Materials Project"}, "ground_state": {"method": "r²SCAN", "program": "dft", "energy_above_hull_meV_per_atom": 0, "magnetic_order": "none"}, "notes_on_the_results": {"notes": ["The bands have a gap of 3.27 eV, against a gap of 3.27 eV without spin–orbit coupling.", "Within 0.3 eV of their bottom, the conduction bands have minima at the zone-boundary point k = (0, 0, 0.5) (one valley, shared by 2 bands) and at Γ (one valley, 0.02 eV higher). Here k is in the reciprocal axes of the conventional cell. Valleys with a barrier of under 15 meV between them count as one."]}, "run_times": {"this_property": ["r²SCAN+SOC single point with band energies, 3 runs (20 atoms, 36 k-points): from 26 s (bands at 63 k-points) to 82 s (bands at 255 k-points) on 16 vCPUs (Intel Xeon), summing to 3.1 min.", "BoltzTraP2, band interpolation and Boltzmann transport (20 atoms, 15 bands, 542 irreducible k-points): 8 s on 4 vCPUs (Intel Xeon).", "BoltzTraP2, band interpolation and search for valleys (20 atoms, 15 bands, 542 irreducible k-points): 4 s on 4 vCPUs (Intel Xeon).", "Together these used 51 vCPU-minutes."]}}